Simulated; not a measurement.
{"formula": "Na2PaBr6", "space_group": "P-31c", "property": "Bader charges", "method": {"name": "r²SCAN+rVV10, with Bader's analysis of the density", "program": "our DFT code", "known_error": "In our tests on over 100 crystals, our DFT code's and VASP's mean charges of an element differed by 0.01 e in the median, and by about 0.3 e at most, in perchlorates, where our DFT code's match a calculation with all the electrons."}, "notes": ["A Bader charge is not an oxidation state: in a salt it's usually smaller, and in an alloy it also counts how the atoms share the space.", "Our own script averages the atoms' charges, and gives any maximum of the density on a bond between two like atoms of a non-metal or metalloid to those atoms.", "The values leave out spin–orbit coupling.", "The remaining notes are on the crystal's structure and ground state.", "Few compounds of Pa have been made, so a missing competing phase is likelier than usual.", "A partly filled 5f shell has several states in r²SCAN, and a calculation can end in one that is up to 0.1 eV per atom above the lowest, with another gap and another ranking of the magnetic orders.", "r²SCAN puts the filled 5f levels of protactinium too high and the empty ones too low, so the real gap may be much wider than r²SCAN's, as it was by 1.5 to 2 eV in our tests of three dioxides.", "With spin–orbit coupling a gap in r²SCAN+rVV10 is usually too narrow, so it needn't be nearer the real one than the gap without.", "r²SCAN+rVV10 can choose the wrong magnetic order, or give one to a crystal that really has none."], "caution": "The crystal's structure or ground state is in some doubt; see the notes after the results.", "structure": {"cell": {"a": 7.276, "c": 12.608}, "sites": [["Na", "2a", 0, 0, 0.25], ["Na", "2c", "1/3", "2/3", 0.25], ["Pa", "2d", "2/3", "1/3", 0.25], ["Br", "12i", 0.0153, 0.3477, 0.6238]], "relaxed_in": "r²SCAN+rVV10", "starting_structure": "a guess, made by putting other elements into another crystal's structure, and relaxing or resizing it with learned potentials"}, "values": {"mean_charges_e": {"Na": 0.87, "Pa": 2.32, "Br": -0.68}, "mean_basin_volumes_Å3": {"Na": 9.5, "Pa": 20.7, "Br": 41.1}}, "ground_state": {"method": "r²SCAN+rVV10", "program": "our DFT code", "energy_above_hull_meV_per_atom": 0, "magnetic_order": "ferromagnetic", "kind_of_order_is_decided_in_this_method": false}, "notes_on_the_results": {"notes": ["The remaining notes are on the crystal's structure and ground state.", "The ground state's moments on protactinium are the spins alone, without the orbital moments that spin–orbit coupling brings. The real moments on protactinium, and their order, may be quite different, or they may vanish.", "The magnetic order is undecided, since the lowest states are too close to rank with confidence. The spins lie 7.3 Å or more apart and hardly couple, so they would be paramagnetic at all but the lowest temperatures."]}, "run_times": {"this_property": ["Our DFT code, r²SCAN+rVV10 single point with Bader charges (18 atoms, 75 k-points, spin-polarised): 19 s on 16 vCPUs (AMD EPYC)."]}}